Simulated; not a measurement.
{"formula": "KNiVO4·H2O", "space_group": "Pmn2_1", "property": "refractive index and optical absorption", "method": {"name": "r²SCAN+U by independent particles, moved to HSE06's gap, without excitons, local fields, phonons or spin–orbit coupling", "program": "dft", "known_error": "We have no test on magnets, and in our tests on 54 other crystals with direct gaps over 1.2 eV, it missed the refractive index measured below the gap by 3% on average."}, "notes": ["In a magnet one shift for all transitions is crude, and those within an ion's own shell, which colour many such crystals, are missing.", "The onsets share the error of HSE06's gap. In our tests on 44 magnetic insulators of 3d metals, HSE06 missed the measured gap, mostly an edge of absorption, by 0.7 eV on average, and was usually too wide.", "Coordinates of k are in the reciprocal axes of the conventional cell.", "The remaining notes are on the crystal's structure and ground state.", "In our tests on oxides of divalent Mn or Ni, the gap in r²SCAN with a U was mostly too narrow, by up to 1.8 eV.", "r²SCAN+U can choose the wrong magnetic order, or give one to a crystal that really has none."], "structure": {"cell": {"a": 5.758, "b": 8.349, "c": 4.76}, "sites": [["K", "2a", 0, 0.0575, 0], ["Ni", "2a", 0, 0.4893, 0.1456], ["V", "2a", 0, 0.713, 0.5653], ["O", "2a", 0, 0.3013, 0.4384], ["O", "2a", 0, 0.6919, 0.9178], ["O", "2a", 0, 0.9099, 0.4979], ["O", "4b", 0.2425, 0.6179, 0.4176], ["H", "4b", 0.1333, 0.319, 0.563]], "relaxed_in": "r²SCAN+U (U = 2.4 eV on Ni and 1 eV on V)", "starting_structure": "a calculated one from the Open Quantum Materials Database"}, "values": {"refractive_index_at_long_wavelengths": 1.87, "electronic_permittivity": 3.49, "refractive_index_at_589_nm": 1.91, "refractive_index_at_589_nm_by_polarisation": {"along a": 1.87, "along b": 1.92, "along c": 1.94}, "birefringence_at_long_wavelengths": 0.059, "birefringence_at_589_nm": 0.064, "abbe_number": 28, "onset_of_direct_absorption_at_1_per_μm_eV": 4.69, "onset_above_band_gap_eV": 0.06, "onset_of_direct_absorption_at_10_per_μm_eV": 4.71, "direct_absorption_at_589_nm_per_μm": 0, "efficiency_of_an_ideal_solar_cell_0.5_μm_thick_by_direct_absorption_percent": 0.0}, "ground_state": {"method": "r²SCAN+U", "program": "dft", "energy_above_hull_meV_per_atom": 13, "magnetic_order": "antiferromagnetic"}, "notes_on_the_results": {"notes": ["Every transition is moved up by 1.10 eV, which makes the least direct gap 4.69 eV, as in HSE06. The band gap in HSE06 is 4.62 eV, and without phonons nothing is absorbed between the two.", "The transition across r²SCAN+U's least direct gap, at the zone-boundary point k = (0, 0, 0.5), is weak: its Kane energy 2|p|²/m is 0.37 eV, as a mean over polarisations (1.1 along a, 0.00 along b and 0.00 along c). The first transition at that point whose mean Kane energy is 1 eV or more lies 1.15 eV higher. But absorption is strong just above that gap, so the transition across the least direct gap doesn't describe the edge.", "The polarisations' onsets lie close together: their spread, from where one reaches 1 per μm to where all do, is 0.08 eV.", "Up to 12 eV, the mean ε₂, smoothed by 0.1 eV, has a peak of 4.8 at 7.7 eV."]}, "run_times": {"this_property": ["HSE06 single point with band energies (20 atoms, 24 k-points, bands at 4 k-points, spin-polarised): 1.7 min on 16 vCPUs (Intel Xeon).", "r²SCAN+U single point with independent-particle optics (20 atoms, 180 k-points, 90-point k-mesh for the optics, 145 bands, k·p interpolation between the k-points, spin-polarised): 2.1 min on 16 vCPUs (Intel Xeon).", "r²SCAN+U single point with independent-particle optics (20 atoms, 180 k-points, 1 k-point for the optics, 53 empty bands, spin-polarised): 2.0 min on 16 vCPUs (Intel Xeon).", "Together these used 94 vCPU-minutes."]}}